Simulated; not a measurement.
{"formula": "CsH", "space_group": "Pm-3m", "property": "Bader charges", "method": {"name": "r²SCAN+rVV10, with Bader's analysis of the density", "program": "our DFT code", "known_error": "In our tests on over 100 crystals, our DFT code's and VASP's mean charges of an element differed by 0.01 e in the median, and by about 0.3 e at most, in perchlorates, where our DFT code's match a calculation with all the electrons."}, "notes": ["A Bader charge is not an oxidation state: in a salt it's usually smaller, and in an alloy it also counts how the atoms share the space.", "Our own script averages the atoms' charges, and gives any maximum of the density on a bond between two like atoms of a non-metal or metalloid to those atoms.", "The remaining notes are on the crystal's structure and ground state.", "The gap in r²SCAN+rVV10 is typically 20 to 30% too narrow, by our tests."], "structure": {"cell": {"a": 3.763}, "sites": [["Cs", "1a", 0, 0, 0], ["H", "1b", 0.5, 0.5, 0.5]], "relaxed_in": "r²SCAN+rVV10", "starting_structure": "a calculated one from the Materials Project"}, "values": {"mean_charges_e": {"Cs": 0.75, "H": -0.75}, "mean_basin_volumes_Å3": {"Cs": 35.2, "H": 18.1}}, "ground_state": {"method": "r²SCAN+rVV10", "program": "our DFT code", "energy_above_hull_meV_per_atom": 0, "magnetic_order": "none"}, "run_times": {"this_property": ["Our DFT code, r²SCAN+rVV10 single point with Bader charges (2 atoms, 686 k-points): 3 s on 4 vCPUs (AMD EPYC)."]}}